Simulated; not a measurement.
{"series": "Splitting the dimer of InEtZ2, in the gas", "what_changes": "the ligand Z", "about": "These values are gathered from the members' own records, and the series may have further members that aren't given here. A pair of members is compared in the methods that have both. The methods disagree on it if two put it in opposite orders, each by more than any stated margin, and it's otherwise too close to tell if one is within that margin. Signs are counted likewise. A percentage is null where the mean size is within the margin. Agreement between methods doesn't show that they're right.", "quantities": [{"quantity": "the reaction's enthalpy at 298 K, in kJ/mol", "methods_and_checks": ["Single points, in Gaussian bases, on PBE0-D3(BJ) structures, with shared vibrational and spin–orbit terms. CCSD(T) is in a triple-zeta basis, with MP2's correction to quadruple zeta. A member may never have been made. The check that follows covers only the members that are marked as within it. On 20 measured enthalpies of splitting dimers (halides of Li, Na, K, Al, Ga, In, Sn and Fe, and Al2Me6), ωB97M-V is off by a mean of 5 kJ/mol (3.1%), and passes the marks that were set beforehand."], "members": [{"member": "InH2Et (Z = H)", "note": "The dimer is bridged by 2 H.", "ωB97M-V": 99.1, "PBE0-D3(BJ)": 106.9, "r²SCAN-D4": 110.8, "ωB97M(2)": 105.0, "CCSD(T)": 106.0}, {"member": "InMe2Et (Z = Me)", "note": "It's within the check. The dimer is bridged by 2 Me.", "ωB97M-V": 43.1, "PBE0-D3(BJ)": 39.5, "r²SCAN-D4": 45.4, "ωB97M(2)": 41.2, "CCSD(T)": 43.1}, {"member": "InEtCl2 (Z = Cl)", "note": "It's within the check. The dimer is bridged by 2 Cl.", "ωB97M-V": 138.5, "PBE0-D3(BJ)": 134.7, "r²SCAN-D4": 138.7, "ωB97M(2)": 139.5, "CCSD(T)": 138.6}], "agreement": {"margin": 4.0, "all methods": {"on_each_member's_sign": {"agree": 3, "disagree": 0}, "on_each_pair's_order": {"agree": 3, "disagree": 0}}, "PBE0-D3(BJ) against ωB97M-V": {"on_each_member's_sign": {"agree": 3, "disagree": 0}, "on_each_pair's_order": {"agree": 3, "disagree": 0}, "mean_difference": 0.133, "mean_absolute_difference_as_percent_of_the_mean_size": 5.4, "mean_absolute_difference_in_changes_between_members_as_percent_of_their_mean_size": 12.2}, "r²SCAN-D4 against ωB97M-V": {"on_each_member's_sign": {"agree": 3, "disagree": 0}, "on_each_pair's_order": {"agree": 3, "disagree": 0}, "mean_difference": 4.73, "mean_absolute_difference_as_percent_of_the_mean_size": 5.1, "mean_absolute_difference_in_changes_between_members_as_percent_of_their_mean_size": 12.1}, "ωB97M(2) against ωB97M-V": {"on_each_member's_sign": {"agree": 3, "disagree": 0}, "on_each_pair's_order": {"agree": 3, "disagree": 0}, "mean_difference": 1.67, "mean_absolute_difference_as_percent_of_the_mean_size": 3.1, "mean_absolute_difference_in_changes_between_members_as_percent_of_their_mean_size": 8.2}, "CCSD(T) against ωB97M-V": {"on_each_member's_sign": {"agree": 3, "disagree": 0}, "on_each_pair's_order": {"agree": 3, "disagree": 0}, "mean_difference": 2.33, "mean_absolute_difference_as_percent_of_the_mean_size": 2.5, "mean_absolute_difference_in_changes_between_members_as_percent_of_their_mean_size": 7.2}}}]}